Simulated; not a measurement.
{"formula": "CaAg2GeS4", "space_group": "I222", "property": "lattice thermal conductivity", "of": {"temperature_K": 300}, "method": {"name": "harmonic phonons by finite displacements in r²SCAN", "program": "Our DFT code for the forces and phonopy 4.13 for the interpolation, with our own scripts for the force constants and sums", "known_error": "In our tests of r²SCAN, 11 of 136 crystals with a measured structure had an imaginary mode, and in 7 crystals whose lowest mode was at 20i to 73i cm⁻¹, VASP's lay within 9 cm⁻¹ of it."}, "notes": ["Wavevectors q are in the reciprocal axes of the conventional cell.", "The remaining notes are on the crystal's structure and ground state.", "r²SCAN puts Cu's and Ag's filled d levels too high, so such a compound's gap is typically 0.6 to 1.1 eV too narrow, and can close."], "caution": "Some of these results are doubtful; see the notes after them.", "structure": {"cell": {"a": 6.842, "b": 7.147, "c": 7.164}, "sites": [["Ag", "4g", 0, 0.2914, 0], ["Ca", "2b", 0.5, 0, 0], ["Ge", "2c", 0, 0, 0.5], ["S", "8k", 0.1866, 0.1817, 0.3225]], "relaxed_in": "r²SCAN", "starting_structure": "a calculated one, made by putting other elements into a structure from the Materials Project or the Crystallography Open Database and relaxing it with the learned potential PET-OMat"}, "values": {"conductivity_W_per_m_K": null}, "ground_state": {"method": "r²SCAN", "program": "our DFT code", "energy_above_hull_meV_per_atom": 33, "magnetic_order": "none"}, "notes_on_the_results": {"notes": ["No conductivity was calculated, since the Boltzmann equation needs every phonon to be real.", "There are imaginary modes at 2 of the 5 wavevectors that were calculated. The lowest calculated mode is 61i cm⁻¹ at the zone-boundary point q = (0, 0, 1). It has 54% of its kinetic energy on Ca and 36% on S. Ca moves furthest. So the crystal would distort at 0 K, unless zero-point motion prevents it. Heat can make such a structure stable, which harmonic phonons can't show."]}, "run_times": {"this_property": ["Our DFT code, r²SCAN single point (8 atoms, 360 k-points): 24 s on 4 vCPUs (AMD EPYC).", "Our DFT code, r²SCAN single point, 57 runs: from 11 s (8 atoms, 360 k-points) to 38 s (16 atoms, 180 k-points) on 16 vCPUs (AMD EPYC), summing to 23 min.", "Our DFT code, r²SCAN DFPT permittivity and Born charges with their ground state (8 atoms, 5×5×5 k-mesh, further k-points of its own for the field's response): 15 s on 16 vCPUs (AMD EPYC).", "phonopy, phonon spectrum and thermal properties from given force constants (8 atoms): 4 s on 4 vCPUs (AMD EPYC).", "phonopy, phonon density of states from given force constants (8 atoms): 3 s on 4 vCPUs (AMD EPYC).", "Together these used 6.1 vCPU-hours."]}}